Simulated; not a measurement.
{"formula": "Fe5B2P", "space_group": "I4/mcm", "property": "surface energy and work function", "of": {"face": "(1 0 1)", "termination": "half a plane of P, with Fe at 0.29 Å beneath it as cut"}, "method": {"name": "r²SCAN on a slab", "program": "dft", "known_error": "In our r²SCAN tests on four faces of Fe and Ni, work functions were 0.25 to 1.0 eV too low, and Fe's mean surface energy matched measurement; other magnets' are untested."}, "notes": ["The slab was started in the crystal's magnetic order, and no other was tried at the face.", "The surface stress is rough: in our test on one face of a metal, it went from 0.8 to 1.9 N/m with the mesh and the thickness.", "The moments are sizes, for each element's outermost atoms, however deep those lie. Each is within a sphere whose radius is about 0.4 of its atom's shortest bond, so a change in that bond at the face changes the value by that alone.", "The cut leaves half of one plane on each side, and a face that ends in a whole plane can have very different values.", "The slab is bare and stoichiometric. A learned potential (PET-OMat) chose its cut and starting positions, from which r²SCAN relaxed it. A reconstruction may have been missed, and no other thickness was tried.", "The remaining notes are on the crystal's structure and ground state.", "r²SCAN can give a metal moments that are too large, or that the real one lacks, and can choose the wrong order."], "structure": {"cell": {"a": 5.491, "c": 10.279}, "sites": [["Fe", "4c", 0, 0, 0], ["Fe", "16l", 0.1705, 0.6705, 0.1389], ["B", "8h", 0.3837, 0.8837, 0], ["P", "4a", 0, 0, 0.25]], "relaxed_in": "r²SCAN", "starting_structure": "a measured one from the Crystallography Open Database", "slab": {"atoms": 96, "thickness_A": 14.5, "surface_cell": {"a": 5.49, "b": 11.65, "gamma": 90.0}}}, "values": {"surface_energy_J_per_m2": 2.41, "work_function_eV": 4.67, "tensile_surface_stress_averaged_over_directions_N_per_m": 2.5, "outer_atoms_move_out_from_slab_middle_A": {"P": 0.03}, "moment_within_spheres_of_topmost_atoms_μB": {"Fe": 2.76}, "their_moment_within_spheres_in_the_crystal_μB": {"Fe": 2.22}}, "ground_state": {"method": "r²SCAN", "program": "dft", "energy_above_hull_meV_per_atom": 0, "magnetic_order": "ferromagnetic"}, "notes_on_the_results": {"notes": ["The cut breaks 37.5 Fe–Fe (2.49 to 2.88 Å), 25.0 Fe–B (2.15 to 2.20 Å) and 15.6 Fe–P (2.34 to 2.57 Å) bonds per nm², for the two new faces together.", "Another cut of this face gives 2.42 J/m², as the mean of its two sides."]}, "run_times": {"this_property": ["The learned potential PET-OMat, first guess at the structure, which DFT may not use (16 atoms): 12 s on 4 vCPUs (AMD EPYC).", "The learned potential PET-OMat, screening and relaxations of candidate slabs, 3 runs (at most 96 atoms): from 55 s (1 face) to 2.9 min (13 faces) on 16 vCPUs, summing to 5.3 min.", "r²SCAN relaxation in a fixed cell (32 atoms, 49 k-points, spin-polarised, cell with vacuum, 5 steps): 77 s on 4 vCPUs (AMD EPYC 9R45).", "r²SCAN relaxation in a fixed cell (32 atoms, 49 k-points, spin-polarised, cell with vacuum, 5 steps): 31 s on 16 vCPUs (AMD EPYC).", "r²SCAN single point, 3 runs (spin-polarised): from 70 s (32 atoms, 100 k-points, cell with vacuum) to 86 s (16 atoms, 1,300 k-points) on 16 vCPUs (AMD EPYC), summing to 3.9 min.", "r²SCAN relaxation in a fixed cell, 3 runs (spin-polarised, cell with vacuum): from 88 s (48 atoms, 36 k-points, 5 steps) to 6.7 min (96 atoms, 28 k-points, 7 steps) on 16 vCPUs (AMD EPYC), summing to 11 min.", "r²SCAN single point, 6 runs (spin-polarised): from 72 s (16 atoms, 1,260 k-points) to 6.0 min (96 atoms, 50 k-points, cell with vacuum) on 16 vCPUs, summing to 15 min.", "Together these used 9.7 vCPU-hours.", "These runs were for 5 cuts of its faces together."]}}